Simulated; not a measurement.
{"formula": "Sr3HfTi2O9", "space_group": "P-3m1", "property": "band gap under pressure", "method": {"name": "r²SCAN, from cells of slightly less and more volume with the shape and atoms relaxed, at 0 K", "program": "dft", "known_error": "In our tests of r²SCAN on nine mostly stiff crystals without moments, the gap's dE/d ln V was on average 1.0 eV from the measured one and its dE/dP 7 meV per GPa, though a soft crystal's error per GPa can be many times that."}, "notes": ["The slopes leave out spin–orbit coupling, which can change them.", "The remaining notes are on the crystal's structure and ground state.", "The gap in r²SCAN is typically 20 to 30% too narrow, by our tests."], "values": {"gap_slope_with_pressure_meV_per_GPa": 14.7, "gap_slope_with_log_volume_eV": -2.68, "least_direct_gap_slope_with_log_volume_eV": -3.03, "hydrostatic_bulk_modulus_GPa": 182}, "structure": {"cell": {"a": 5.619, "c": 6.899}, "sites": [["Sr", "1a", 0, 0, 0], ["Sr", "2d", "1/3", "2/3", 0.3245], ["Hf", "1b", 0, 0, 0.5], ["Ti", "2d", "1/3", "2/3", 0.8375], ["O", "3e", 0.5, 0, 0], ["O", "6i", 0.171, 0.829, 0.674]], "relaxed_in": "r²SCAN", "starting_structure": "a calculated one from the Alexandria database"}, "ground_state": {"method": "r²SCAN", "program": "dft", "energy_above_hull_meV_per_atom": 18, "band_gap_eV": 2.69, "band_gap_with_spin_orbit_eV": 2.67, "magnetic_order": "none"}, "notes_on_the_results": {"notes": ["With 2% less and more volume (steps of 0.02 in ln V), and the shape and atoms relaxed, the pressure changes by +3.81 and −3.48 GPa, which is a bulk modulus of 182 GPa. Each 1% of volume changes a by 0.33% and c by 0.34%.", "The r²SCAN gap changes by +53 meV when squeezed and by −54 meV when stretched, so dE/d ln V is −2.68 eV and dE/dP is 14.7 meV per GPa.", "The least direct gap changes by +60 meV when squeezed and by −61 meV when stretched, so its dE/d ln V is −3.03 eV and its dE/dP is 16.6 meV per GPa."]}, "run_times": {"this_property": ["r²SCAN relaxation in a fixed cell, 5 runs (15 atoms, 288 k-points): from 7 s (1 step) to 16 s (6 steps) on 16 vCPUs (AMD EPYC), summing to 58 s.", "r²SCAN single point with band energies, 3 runs (15 atoms, 4×4×4 k-mesh): from 10 s (bands at 51 k-points) to 15 s (bands at 45 k-points) on 4 vCPUs (AMD EPYC), summing to 36 s.", "Together these used 18 vCPU-minutes."]}}